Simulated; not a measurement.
{"formula": "Ca3MgIn3", "space_group": "C2/m", "property": "Bader charges", "method": {"name": "r²SCAN, with Bader's analysis of the density", "program": "our DFT code", "known_error": "In our tests on over 100 crystals, our DFT code's and VASP's mean charges of an element differed by 0.01 e in the median, and by about 0.3 e at most, in perchlorates, where our DFT code's match a calculation with all the electrons."}, "notes": ["Sites are numbered by element in the order of the structure's list, and are given only where an element's atoms differ by 0.05 e or more.", "A Bader charge is not an oxidation state: in a salt it's usually smaller, and in an alloy it also counts how the atoms share the space.", "Our own script averages the atoms' charges, and gives any maximum of the density on a bond between two like atoms of a non-metal or metalloid to those atoms.", "Electrons between the atoms, as in an electride, count as an atom's unless the density has a maximum there."], "values": {"mean_charges_e": {"Ca": 1.35, "Mg": 1.22, "In": -1.76}, "charges_of_unlike_sites_e": {"In1": -2.03, "In2": -1.41, "In3": -1.85}, "mean_basin_volumes_Å3": {"Ca": 17.1, "Mg": 10.8, "In": 48.9}}, "structure": {"cell": {"a": 11.982, "b": 4.721, "c": 15.695, "beta": 109.69}, "sites": [["Ca", "4i", 0.0233, 0, 0.3812], ["Ca", "4i", 0.1077, 0, 0.9225], ["Ca", "4i", 0.2374, 0, 0.2253], ["Mg", "4i", 0.2636, 0, 0.594], ["In", "4i", 0.3751, 0, 0.4489], ["In", "4i", 0.3907, 0, 0.9234], ["In", "4i", 0.4721, 0, 0.7655]], "relaxed_in": "r²SCAN", "starting_structure": "a calculated one from the Alexandria database"}, "ground_state": {"method": "r²SCAN", "program": "our DFT code", "energy_above_hull_meV_per_atom": 49, "magnetic_order": "none"}, "run_times": {"this_property": ["Our DFT code, r²SCAN single point with Bader charges (14 atoms, 288 k-points): 14 s on 16 vCPUs (AMD EPYC)."]}}